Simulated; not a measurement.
{"formula": "Ho5Bi3", "space_group": "Pnma", "property": "electric field gradients and quadrupole couplings", "method": {"name": "r²SCAN+rVV10", "program": "our DFT code", "known_error": "In our tests on 74 crystals, none a known magnet or with a U, 83 quadrupole couplings lay typically 10% from the measured ones, but small ones can be far off, and in four salts with nearly degenerate d orbitals Fe's Mössbauer splittings were mostly 1.6 to 3 times too large."}, "notes": ["The gradients are for atoms at rest. Vzz is the tensor's principal value of largest size. A coupling is the size of eQVzz/h, for the isotope's tabulated quadrupole moment Q (Stone, IAEA, INDC(NDS)-0833, 2021, and for Bi arXiv:2503.19488). A site's number counts its element's sites in the structure's order. The gradients are calculated with harder PAW data than usual, which can change the gradients at elements other than Bi by about a tenth.", "Spin–orbit coupling is left out, which can move the gradients at and beside Bi. In our tests it moved some heavy elements' by next to nothing, and Bi's in Bi₂Se₃ by over half.", "The gradients are those of the magnetic state, whose order, uneven filling of the orbitals or slight distortion can give a site a gradient or an asymmetry that the structure's symmetry forbids. Where it makes a site's atoms differ, the largest is given. An NQR line leaves out the hyperfine field of that order, which would split it.", "In our tests on five metals of lanthanides with 4f in the core, each relaxed in both codes, our DFT code's and VASP's gradients at atoms other than the lanthanide and Pt differed by up to a quarter, and small ones and their asymmetries by more.", "Any hyperfine field from the 4f moments of Ho is left out.", "The remaining notes are on the crystal's structure and ground state.", "Ho is calculated as trivalent, with its 4f electrons held in the core, so their moment and levels are left out. Its PAW file is pslibrary's, regenerated with an added f projector that was set by agreement with VASP.", "The ground state's values with spin–orbit coupling are our DFT code's without it, plus the changes that VASP finds in r²SCAN, since our DFT code can't add it with our PAW files that hold 4f electrons in the core."], "caution": "Some of these results are doubtful; see the notes after them.", "values": {"sites": {"Ho1": {"Vzz_1e21_V_per_m2": null}, "Ho2": {"Vzz_1e21_V_per_m2": null}, "Ho3": {"Vzz_1e21_V_per_m2": null}, "Ho4": {"Vzz_1e21_V_per_m2": null}, "Bi1": {"Vzz_1e21_V_per_m2": 14.5, "asymmetry": 0.32, "Vzz_axis": "at 81° to its shortest bond (to Ho)", "isotope": "209Bi", "quadrupole_coupling_size_MHz": 148, "highest_NQR_line_MHz": 24.5}, "Bi2": {"Vzz_1e21_V_per_m2": 11.3, "asymmetry": 0.75, "Vzz_axis": "at 89° to its shortest bond (to Ho)", "isotope": "209Bi", "quadrupole_coupling_size_MHz": 115, "highest_NQR_line_MHz": 18.3}}}, "structure": {"cell": {"a": 11.883, "b": 9.349, "c": 8.166}, "sites": [["Ho", "4c", 0.0046, 0.25, 0.0203], ["Ho", "4c", 0.2267, 0.25, 0.329], ["Ho", "4c", 0.2906, 0.25, 0.8397], ["Ho", "8d", 0.0648, 0.0626, 0.6891], ["Bi", "4c", 0.4718, 0.25, 0.1009], ["Bi", "8d", 0.1749, 0.5074, 0.0629]], "relaxed_in": "r²SCAN+rVV10", "starting_structure": "a calculated one from the Materials Project"}, "ground_state": {"method": "r²SCAN+rVV10", "program": "our DFT code", "energy_above_hull_meV_per_atom": 0, "magnetic_order_without_4f_moments": "ferromagnetic", "kind_of_order_is_decided_in_this_method": false}, "notes_on_the_results": {"notes": ["In 10²¹ V/m², Vzz comes out as −8.37 (asymmetry 0.92) at Ho1, +4.79 (asymmetry 0.48) at Ho2, −17.1 (asymmetry 0.46) at Ho3 and −15.0 (asymmetry 0.41) at Ho4. That isn't given as a value, since the 4f electrons are frozen as a round shell, which leaves out their own gradient.", "By Löwdin's projections, Bi1's p orbital along the axis of Vzz holds 1.25 electrons, and the two across it 1.28 each on average; Bi2's p orbital along the axis of Vzz holds 1.25 electrons, and the two across it 1.27 each on average. These counts move charge from anions to cations, so they compare only between sites with like neighbours, and to about 0.03 electron. In our tests an imbalance of under 0.2 electron followed the gradient poorly.", "Where the asymmetry is near 1, Vzz's sign and axis say little.", "The remaining notes are on the crystal's structure and ground state.", "The magnetic order is undecided, since the lowest states are too close to rank with confidence. DFT often gives a metal weak moments, outside its 4f shells, that the real one lacks, so this one's may not be real. In the real crystal, ordered 4f spins can induce such weak moments, and set their order."]}, "run_times": {"this_property": ["Our DFT code, r²SCAN+rVV10 single point with electric field gradients, 2 runs (32 atoms, spin-polarised, 800 eV cutoff): 9.7 min (72 k-points) and 23 min (120 k-points) on 16 vCPUs (Intel Xeon).", "Our DFT code, r²SCAN+rVV10 single point (32 atoms, 96 k-points, spin-polarised): 9.1 min on 16 vCPUs (Intel Xeon).", "Together these used 11 vCPU-hours."]}}